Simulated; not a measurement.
{"formula": "Ba6Bi2SbI3", "space_group": "C2/m", "property": "orbital make-up of the electronic states", "method": {"name": "r²SCAN+rVV10, with Löwdin's projections of the states", "program": "our DFT code", "known_error": "In our tests on 61 crystals, our DFT code and VASP agreed within 0.05 eV on a centre and 1 point on a share nine times in ten, but another choice of orbitals often changes a share by 10 to 60% of itself, and typically moves a centre by 0.1 eV, or by 0.3 for an early metal's d and 0.7 for a metal's p."}, "notes": ["Our DFT code projects the states on free atoms' orbitals, made orthogonal by Löwdin's method, and our own script averages over energy, so counts and shares are approximate.", "A shell's centre is the mean energy of the middle 80% of its filled states, over all its element's atoms, and its marks are the means around their 10% and 90% points. Its count includes its share of the bonds, so a formally empty shell has one too.", "Energies are from the valence-band top, and states are counted down to −17 eV. A shell may have gaps between its marks, so its centre is a mean and needn't be a level. Weight in a distant band can pull a mark far out, and the centre too.", "The shares of the highest filled and the lowest empty state are means over any states that are degenerate with them. Those within 0.3 eV can differ, since a flatter band nearby can outweigh that state.", "The rest of the states lies in shells that aren't named, such as most elements' outer s, or in no orbital, as between the atoms. Most metals' empty p shells aren't projected on, so their neighbours' counts and shares take in part of that weight.", "The empty d shell of Ba is projected on for the shares, and not for the counts.", "The d shell of Ba is wide enough to take in part of the neighbours' states, so its weight in the filled states can be too high.", "These states are calculated without spin–orbit coupling, which would split Ba 5p, Bi 6p, I 5p and Sb 5p, and could mix or swap the make-up of the band edges.", "The remaining notes are on the crystal's structure and ground state.", "The ground state's two gaps alone don't show whether spin–orbit coupling has inverted the bands.", "Without spin–orbit coupling, the gap in r²SCAN+rVV10 of a compound of Pb, Bi or Po can be far wider than the real one, as it is in PbTe and Bi₂Te₃.", "With spin–orbit coupling a gap in r²SCAN+rVV10 is usually too narrow, unless the bands are inverted, so it needn't be nearer the real one than the gap without."], "values": {"filled_shells": {"Ba 5p": {"electrons_per_atom": 6.0, "centre_eV": -13.39, "lower_mark_eV": -13.7, "upper_mark_eV": -13.2}, "Bi 6s": {"electrons_per_atom": 1.8, "centre_eV": -8.94, "lower_mark_eV": -9.6, "upper_mark_eV": -8.9}, "Bi 6p": {"electrons_per_atom": 5.0, "centre_eV": -0.41, "lower_mark_eV": -1.0, "upper_mark_eV": -0.1}, "Sb 5s": {"electrons_per_atom": 1.8, "centre_eV": -7.35, "lower_mark_eV": -7.7, "upper_mark_eV": -7.3}, "Sb 5p": {"electrons_per_atom": 5.0, "centre_eV": -0.55, "lower_mark_eV": -1.0, "upper_mark_eV": -0.2}, "I 5p": {"electrons_per_atom": 5.7, "centre_eV": -3.82, "lower_mark_eV": -4.1, "upper_mark_eV": -3.6}}, "shares_within_0.3_eV_of_the_valence_band_top_percent": {"Bi 6p": 51, "Ba 5d": 29, "Sb 5p": 16, "I 5p": 1, "the rest": 3}, "shares_within_0.3_eV_of_the_conduction_band_bottom_percent": {"Ba 5d": 92, "Bi 6p": 1, "I 5p": 1, "Sb 5p": 1, "the rest": 5}, "shares_of_the_highest_filled_state_percent": {"Bi 6p": 49, "Ba 5d": 28, "Sb 5p": 16, "I 5p": 4, "the rest": 2}, "shares_of_the_lowest_empty_state_percent": {"Ba 5d": 95, "the rest": 5}}, "structure": {"cell": {"a": 8.811, "b": 15.259, "c": 8.685, "beta": 109.76}, "sites": [["Ba", "4i", 0.2567, 0, 0.7786], ["Ba", "8j", 0.2391, 0.1652, 0.2215], ["Bi", "4g", 0, 0.3333, 0], ["Sb", "2a", 0, 0, 0], ["I", "2d", 0, 0.5, 0.5], ["I", "4h", 0, 0.167, 0.5]], "relaxed_in": "r²SCAN+rVV10", "starting_structure": "a calculated one from the Alexandria database"}, "ground_state": {"method": "r²SCAN+rVV10", "program": "our DFT code", "energy_above_hull_meV_per_atom": 0, "magnetic_order": "none"}, "notes_on_the_results": {"notes": ["The highest energy at which Ba 5p holds most of the states is −13.02 eV, and the next band begins 4.00 eV above that."]}, "run_times": {"this_property": ["Our DFT code, r²SCAN+rVV10 single point with density of states, 2 runs (12 atoms, 48 k-points, 448-point k-mesh for the density of states): 83 to 93 s each on 16 vCPUs (Intel Xeon).", "Of these, the runs added for the analysis of the shells (methods run: r²SCAN+rVV10) used 22 vCPU-minutes.", "Of these, the runs added for the analysis of the band edges (methods run: r²SCAN+rVV10) used 25 vCPU-minutes.", "A calculation may also rest on runs that weren't added for it."]}}